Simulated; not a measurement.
{"property": "binding of a point defect to a dislocation", "host": "Si", "host_structure": "diamond-cubic", "dislocation": "perfect screw dislocation", "burgers_vector": "1/2⟨110⟩, 3.85 Å long", "line": "⟨110⟩", "form": "glide set, reconstructed with a double period, which in r²SCAN lies 0.08 eV/Å above the lowest form found", "defect": "Co in place of Si", "series": ["Substitutes for Si, and its vacancy, at the perfect screw dislocation (glide set) in Si, by defect", "Co in place of Si at the dislocations of Si, by dislocation", "Substitutional Co at the perfect screw dislocation (glide set) in diamond-cubic elements, by host"], "definition": "The defect's energy in the perfect crystal less that at its best place found at the core, each over the same cell without it, so that a positive value means attraction. The defect is defined by the atoms added and removed, and may take any shape. The main value has the Fermi level at the middle of each method's own gap, and on each side the charge that HSE06 makes stable there, among those found. The cores' own bands keep their filling.", "cell": "A periodic cell of 576 atoms, 15.4 Å long along the line, has two straight dislocations of opposite sign. Each lies 19 Å from the nearest other, and the cell was strained to cancel its mean stress, except along the line. They were begun undissociated, and the cell is too small for widely split partials. One dislocation takes the defect.", "method": "Plane-wave PAW DFT in our DFT code, at 0 K, with no vibrations or spin–orbit coupling. Every run has a cutoff of 330 eV (the middle of its fade, and below the program's default for many elements) and Gaussian smearing of 0.01 eV. r²SCAN relaxed the structures, at its own lattice. The values in HSE06 and a dielectric-dependent r²SCAN hybrid (8.5% exact exchange, which is 1/ε∞ in r²SCAN) are single points on those. Each supercell's energy follows our DFT code's search for lower electronic states, magnetic ones included. The reference is a perfect supercell of 576 atoms with the same length along the line. Forces are under 0.02 eV/Å, at the k-point (¼, ¼, ¼). Charged cells have Kumagai and Oba's correction, with r²SCAN's static permittivity (a mean of 11.7), and the two cells are aligned by the potential at the atoms farthest from the cores. A charge counts only where our own test finds its carriers bound to the defect, and not spread through the cell or along a core. A carrier that only a hybrid's own relaxation would trap is missed.", "search": "At the core the learned potential PET-OMat made 63 relaxations, from unlike sites and from random leaps. At each charge of the main search another learned potential relaxed 43 starts. DFT relaxed 15 structures: the lowest of those and some sites picked for their strain or bonding, and at other charges its own lowest and some with a bond opened. The perfect crystal was searched likewise, with 10 in DFT. At the charge −1 at the core, HSE06 was also run on a structure of higher spin (4 Si at 2.28–2.33 Å, 2.7 Å from the core's middle), which in r²SCAN has 2 μB and lies 0.12 eV above the best. Each hybrid that ran at that charge takes the lower of the two, which in HSE06 is that structure.", "known_errors": "This kind of calculation missed its small check against measurements. In Si, r²SCAN binds neutral O 44% and neutral B 90% more strongly than measured, and neutral Au 53% more weakly, though measurements average over sites. A weaker check of sites, mostly against images of nitride alloys, passed with 9 of 10: in eight cases in GaN, AlN and diamond (four from one experiment) r²SCAN puts the solute on the observed side of the core, as its size alone would, and in GaN it picks the dislocation that gathers more Al, but not the one that gathers more Mg. Binding energies in other hosts, and the charge levels, are unchecked. In 15 repeats, a cell with 1.8 times the atoms changed r²SCAN's binding by 0.025 eV (3%) on average, and by up to 0.08 eV (20%) for a charged dopant in GaAs. In 5, a longer line changed it by 0.016 eV (1%) on average. In 29 random cases, two searches from different seeds, one twice as wide and neither with exchanges of atoms, gave main values within 0.05 eV in 25. For a vacancy and an interstitial in SiC they differed by 0.6 and 0.7 eV (19 and 66%). In 6 cases the energy at some charge differed by over 0.1 eV, so the other charges and the levels are less sure. On 67 bindings in 14 semiconductors, r²SCAN in VASP differed by 0.024 eV (2%) on average, and at most by 0.18 eV (43%), for Cu in InP. That leaves out five in which VASP ended in another spin state, and those in which it gave no value. In 58 tests of r²SCAN, PBEsol and RPBE on small cells, these settings gave forces within 0.5% of those at 600 eV with the default cores.", "charge": {"at_the_core": 0, "in_the_perfect_crystal": -1}, "binding_energy_eV": {"r²SCAN": 1.16, "HSE06": 1.42, "dielectric-dependent r²SCAN hybrid": 1.27}, "agreement": "All find attraction. They span 0.26 eV, or 20% of their mean size.", "by_charge": {"+1": {"r²SCAN at the core": "leaves holes in a band", "r²SCAN in the perfect crystal": "4 Si at 2.25 Å, 0.0 μB"}, "0": {"r²SCAN at the core": "4 Si at 2.30–2.33 Å, 1.0 μB", "r²SCAN in the perfect crystal": "4 Si at 2.24–2.25 Å, 1.0 μB", "binding_eV": {"r²SCAN": 1.05, "HSE06": 1.49}}, "−1": {"r²SCAN at the core": "4 Si at 2.17–2.41 Å, 0.0 μB", "r²SCAN in the perfect crystal": "4 Si at 2.25–2.26 Å, 2.0 μB", "binding_eV": {"r²SCAN": 1.1, "HSE06": 1.22}}, "−2": {"r²SCAN at the core": "not calculated", "r²SCAN in the perfect crystal": "4 Si at 2.25 Å, 3.0 μB, and metastable, as freeing carriers to a band gains 0.07 eV"}}, "charge_levels": {"about": "Transitions between the charges that count, in eV above the perfect crystal's valence edge, so with no shallow, hydrogen-like ones. HSE06 has only the charges that r²SCAN makes stable, or nearly so, in or near its gap, at the core or in the crystal. The core's are given only within the window in which the clean core stays neutral, as judged by the clean array's bands and by opening a bond to trap two carriers.", "r²SCAN": {"crystal's_gap": 0.77, "in_the_perfect_crystal": {"+1/0": 0.19, "0/−1": 0.49}, "window": [0.21, 0.57], "at_the_core": {"0/−1": 0.44}, "binding_eV_with_the_Fermi_level_at_the_window's_ends": [1.05, 1.1]}, "HSE06": {"crystal's_gap": 1.15, "in_the_perfect_crystal": {"+1/0": 0.19, "0/−1": 0.5, "−1/−2": 0.93}, "window": [0.22, 0.95], "at_the_core": {"0/−1": 0.78}, "binding_eV_with_the_Fermi_level_at_the_window's_ends": [1.49, 1.19]}}, "by_place": {"about": "r²SCAN's binding at each unlike place that it relaxed, with the charge 0 there and in the perfect crystal. It leaves out 3 where the defect didn't hold that charge or the other dislocation changed, which may be lower.", "columns": ["x from the core's middle (Å)", "y", "the clean site's volume (% over the crystal's)", "nearest atoms", "binding (eV)"], "rows": [[-2.6, -0.4, 4.8, "4 Si at 2.30–2.33 Å", 1.05], [0.5, -2.6, 4.9, "4 Si at 2.30–2.33 Å", 1.02], [-3.8, 0.4, -3.7, "4 Si at 2.21–2.32 Å", 0.78], [-9.3, -9.8, 0.1, "4 Si at 2.25 Å", 0.09, "between the dislocations"]]}, "structures_in_r²SCAN": {"about": "Of the main states. Atoms are given in Å from the guest, with z along the line, and at the core y normal to {111}. The crystal's nearest neighbours are 2.36 Å apart. A Löwdin charge depends on its basis, and suits only a comparison of the two places.", "clean_core": {"period_ang": 7.7, "in_7.70_ang_of_line": {"rings_of_3_4_5_or_7_atoms": {"5": 4, "7": 8}, "atoms_without_their_four_usual_neighbours": {}}, "shortest_and_longest_bonds_ang": {"Si–Si": [2.29, 2.52]}, "least_and_greatest_bond_angle_deg": [92, 126]}, "at_the_core": {"ang_from_the_core's_middle": 2.7, "clean_site's_Voronoi_volume_percent_over_the_crystal's": 4.8, "clean_site's_neighbours": {"Si": 4}, "electron's_potential_energy_at_the_clean_site_over_the_far_atoms'_eV": -0.12, "nearest_atoms": "4 Si at 2.30–2.33 Å", "ang_off_its_site": 0.2, "host_atoms_that_moved_over_0.3_bonds": 0, "Lowdin_charge_e": 0.56, "moment_added_to_the_cell_muB": 1.0, "guest's_Hirshfeld_moment_muB": 1.21, "atoms": ["Co 0.00 0.00 0.00", "Si 1.73 1.01 -1.12", "Si -1.21 0.57 1.88", "Si -1.20 0.90 -1.78", "Si -0.16 -2.16 0.87", "Si 1.01 -2.91 -1.04", "Si 3.27 -0.10 0.39", "Si -1.32 3.01 1.58", "Si -0.28 0.09 -3.75", "Si -3.43 0.07 -1.73", "Si -0.09 -2.23 -3.16", "Si 1.97 3.28 -0.69", "Si -2.32 -3.08 0.58", "Si -0.30 -0.01 4.02", "Si 3.27 -2.33 -0.48", "Si -3.49 0.00 2.07", "Si -1.34 3.22 -2.23", "Si 1.85 0.98 -3.58", "Si 0.87 3.87 1.37"]}, "in_the_perfect_crystal": {"nearest_atoms": "4 Si at 2.25–2.26 Å", "ang_off_its_site": 0.01, "host_atoms_that_moved_over_0.3_bonds": 0, "Lowdin_charge_e": 0.56, "moment_added_to_the_cell_muB": 2.0, "guest's_Hirshfeld_moment_muB": 1.35, "charge_correction_eV": 0.06, "atoms": ["Co 0.00 0.00 0.00", "Si -0.05 2.25 -0.10", "Si 1.13 -0.68 -1.83", "Si -2.14 -0.69 0.07", "Si 1.05 -0.82 1.82", "Si 1.12 -3.06 -1.90", "Si -2.20 -3.07 0.02", "Si -1.10 3.10 1.86", "Si 2.17 3.11 -0.03", "Si 3.29 -0.02 1.90", "Si 0.01 -0.02 3.79", "Si -3.31 0.02 -1.88", "Si 0.02 0.02 -3.81", "Si 1.12 -3.15 1.95", "Si -3.37 0.01 1.94", "Si 3.36 0.01 -1.95", "Si -1.12 3.18 -1.96"]}}, "run_times": ["r²SCAN relaxation of the host alone in the dipole's cell, with a search for lower electronic states, in our DFT code (576 atoms): 301 s on 32 vCPUs (AMD EPYC).", "a search of a defect's sites and shapes, with the learned potential PET-OMat, 2 runs (576 atoms): 222 to 244 s each on 16 vCPUs (AMD EPYC).", "r²SCAN relaxation of the defect in the dipole's cell, with a search for lower electronic states, in our DFT code, 15 runs (576 atoms): 59 to 105 s each on one H100.", "relaxations with a learned potential, and not DFT, 7 runs (576 atoms): 4 to 12 s each on one shared H100.", "HSE06 single point of the defect in the dipole's cell, with a search for lower electronic states, in our DFT code, 3 runs (576 atoms): 188 to 236 s each on one H100.", "HSE06 single point of the host alone in the dipole's cell, with a search for lower electronic states, in our DFT code (576 atoms): 44 s on one H200.", "r²SCAN relaxation of carriers that the clean core traps, in the dipole's cell, with a search for lower electronic states, in our DFT code, 2 runs (576 atoms): 362 to 719 s each on 32 vCPUs (AMD EPYC).", "dielectric-dependent r²SCAN hybrid single point of the defect in the dipole's cell, with a search for lower electronic states, in our DFT code (576 atoms): 189 s on one H100.", "dielectric-dependent r²SCAN hybrid single point of the host alone in the dipole's cell, with a search for lower electronic states, in our DFT code (576 atoms): 59 s on one H200.", "r²SCAN relaxation of the host alone in the perfect supercell, with a search for lower electronic states, in our DFT code (576 atoms): 321 s on 32 vCPUs (AMD EPYC).", "r²SCAN relaxation of the defect in the perfect supercell, with a search for lower electronic states, in our DFT code, 4 runs (576 atoms): 687 to 1,013 s each on 32 vCPUs (AMD EPYC).", "r²SCAN relaxation of the defect in the perfect supercell, with a search for lower electronic states, in our DFT code, 6 runs (576 atoms): 49 to 105 s each on one H100.", "HSE06 single point of the defect in the perfect supercell, with a search for lower electronic states, in our DFT code, 4 runs (576 atoms): 67 to 84 s each on one H200.", "HSE06 single point of the host alone in the perfect supercell, with a search for lower electronic states, in our DFT code (576 atoms): 47 s on one H100.", "dielectric-dependent r²SCAN hybrid single point of the defect in the perfect supercell, with a search for lower electronic states, in our DFT code (576 atoms): 79 s on one H200.", "dielectric-dependent r²SCAN hybrid single point of the host alone in the perfect supercell, with a search for lower electronic states, in our DFT code (576 atoms): 56 s on one H200."]}